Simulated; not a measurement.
{"fragment": "CH3C(CH)N", "formula": "C3H4N", "face": "NiAl(110)", "about": "Part of a network of reactions for the thermal atomic layer deposition of NiAl on itself. The slab was cut from the crystal at rev-vdW-DF2's lattice (a = 2.881 Å), and is 6.2 Å thick, with its lowest 50% of atoms held and Al and Ni outermost. In rev-vdW-DF2 it had the lowest surface energy of 8 endings of 5 low-index faces that aren't polar, each in its smallest cell, at chemical potentials midway between those of the film's equilibria with its two neighbouring solids. In rev-vdW-DF2's tests of this slab with Cl, CO and an adatom, a finer k-mesh than the energies' moved an energy of adsorption by up to 0.02 eV (1.2%), a wider cell (where the site was the same) by 0.01 eV (1.1%), and more held layers by 0.04 eV (2.9%), where the percentages are of those energies' mean size.", "method": "Plane-wave PAW DFT. rev-vdW-DF2 made the structures and vibrations, from starts that learned potentials proposed, and r²SCAN+rVV10, optB88-vdW and RPBE are single points on those structures. optB88-vdW is close kin to rev-vdW-DF2, so their agreement shows little, and RPBE has no dispersion, so it binds large fragments too weakly. A star marks what is adsorbed. Each fragment is alone in its cell on a clean face, where a film that grows is crowded and rough. Energies are electronic, with no zero-point energy unless they say so. The slab is Al32Ni32, with its lowest 32 atoms held, in a cell of 0.94 nm² by 22.5 Å, with a dipole correction. Its k-mesh is 2×2 shifted for structures and 3×3 for energies, which are extrapolated from a Gaussian smearing of 0.2 eV. Each energy had a search for lower electronic states. rev-vdW-DF2's also tested for a magnet, and the other methods have spin only where it found one. Free molecules and solids were relaxed in rev-vdW-DF2 too, in cells and meshes of their own, and each method has one cutoff for them and the slab. Atoms count as bonded within 1.22 times the sum of their covalent radii plus 0.1 Å, and hollows of different stacking aren't told apart. Wavenumbers are with the slab held still, so by the reduced mass the stretch of a bond to one of its atoms is too low, by up to about half where that atom is much the lighter.", "search": "The learned potential PET-MAD relaxed 112 starts, which were made by docking it at random sites. It then tried 64 changes to the lowest. Another learned potential relaxed 144 more starts. DFT relaxed 4 of the proposed structures.", "known_errors": ["Against 9 binding energies of H, O and small molecules on Ru, Rh and Ir, derived from measurements, the mean absolute error was 0.33 eV (29% of the mean size) in rev-vdW-DF2, 0.49 (43%) in r²SCAN+rVV10, 0.33 (29%) in optB88-vdW and 0.29 (25%) in RPBE. In rev-vdW-DF2, all of them were too strong. RPBE's error is mostly that of NH₃ and two alkanes, which it binds too weakly or not at all. In rev-vdW-DF2, 7 differences between them of over 0.2 eV (0.61 on average) were 25% off, and 100% had the right sign. So rev-vdW-DF2 missed our pass mark (0.2 eV and 25%, with differences under 50% off and 85% right in sign). Trends between faces are barely tested. No measured case had a halogen, a precursor or a large ligand, or was on Mo or a compound.", "A random 75 early fragments were searched again, about three times as hard and from another seed. In rev-vdW-DF2 that found a state over 0.1 eV lower (3% of a mean formation energy) in 6 of them, by at most 0.8 eV. The larger ones among them had had about 50 to 65 starts on PET-MAD, where later ones have 112."], "first_starts_that_became_something_else_on_PET-MAD": {"cyclo[C(CH3)CHN]*": 5}, "formation_energy_eV": {"reaction": "3 CH4(g) + NH3(g) → CH3C(CH)N* + 5.5 H2(g)", "rev-vdW-DF2": 3.13, "r²SCAN+rVV10": 3.42, "optB88-vdW": 3.06, "RPBE": 4.56, "range": "1.50 eV, 42% of their mean size (0.36 eV without RPBE)", "signs": "agree"}, "in_rev-vdW-DF2": {"bonded": "C to 1 Al and 2 Ni; C to 1 Ni; N to 2 Al and 1 Ni", "bonds_to_the_slab_Å": {"C1–Ni(s)": [1.99, 2.18], "C1–Al(s)": [2.27], "C3–Ni(s)": [2.06], "N8–Al(s)": [1.91, 1.92], "N8–Ni(s)": [2.06]}, "own_bonds_Å": {"C1–H2": 1.11, "C1–C3": 1.44, "C3–C4": 1.5, "C4–H5": 1.1, "C4–H6": 1.1, "C4–H7": 1.1, "C3–N8": 1.38}, "bader_charge_e": -1.84, "bader_charges_e": {"C1": -0.6, "H2": 0.01, "C3": 0.35, "C4": 0.03, "H5": 0.01, "H6": 0.03, "H7": 0.03, "N8": -1.69}, "work_function_eV": {"clean": 4.89, "with_it": 4.29}, "d_band_centre_of_the_bonded_atoms_when_clean_eV": -1.53, "largest_move_of_a_slab_atom_Å": 0.31, "wavenumbers_cm-1": "114 156 178 253 309 325 376 528 560 647 783 881 976 1005 1106 1245 1304 1349 1422 1427 2884 2934 2989 3030", "poses_and_their_eV_above_it_on_the_structures_mesh": [["C to 1 Al and 2 Ni; C to 1 Ni; N to 2 Al and 1 Ni", 0.0], ["C to 1 Al and 1 Ni; C to 1 Ni; N to 1 Al and 2 Ni", 0.08], ["C to 1 Al and 1 Ni; C to 1 Ni; N to 1 Al and 2 Ni", 0.24], ["C to 1 Al and 1 Ni; C to 1 Al; N to 2 Al and 1 Ni", 0.4]], "structure_Å": "C1 0.00 0.00 1.43; H2 0.79 -0.27 2.16; C3 -1.28 -0.49 1.87; C4 -1.48 -1.31 3.11; H5 -0.54 -1.75 3.46; H6 -2.21 -2.10 2.93; H7 -1.87 -0.66 3.91; N8 -2.38 -0.14 1.11; Al(s) 1.36 -1.09 -0.03; Ni(s) 0.36 1.28 -0.05; Ni(s) -1.05 -1.21 -0.05; Al(s) -2.16 1.38 -0.01; Al(s) -3.76 -1.02 0.11"}, "run_times": ["a search for a fragment's poses with the learned potential PET-MAD (72 atoms): 460 s on 16 vCPUs (AMD EPYC).", "relaxations with a learned potential, and not DFT (72 atoms): 23 s on one shared H100.", "rev-vdW-DF2 relaxation of a slab, 5 runs (64 to 72 atoms): 23 to 81 s each on 16 vCPUs (AMD EPYC).", "rev-vdW-DF2 single point on a slab, with a search for lower electronic states, 4 runs (64 to 72 atoms): 11 to 270 s each on 16 vCPUs (AMD EPYC).", "r²SCAN+rVV10 single point on a slab, with a search for lower electronic states, 2 runs (64 to 72 atoms): 71 to 106 s each on 16 vCPUs (AMD EPYC).", "optB88-vdW single point on a slab, with a search for lower electronic states, 2 runs (64 to 72 atoms): 18 to 77 s each on 16 vCPUs (AMD EPYC, Intel Xeon).", "RPBE single point on a slab, with a search for lower electronic states, 2 runs (64 to 72 atoms): 17 to 36 s each on 16 vCPUs (AMD EPYC).", "rev-vdW-DF2 force constants of an adsorbate by finite differences in the DFT code, 2 runs (72 atoms): 421 to 442 s each on 16 vCPUs (AMD EPYC)."]}